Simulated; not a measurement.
{"formula": "CsMnAs", "space_group": "P4/nmm", "property": "magnetocrystalline anisotropy and orbital moments", "method": {"name": "r²SCAN with spin–orbit coupling, in the projected form, by second variation", "program": "dft", "known_error": "On insulators with first-row d³ or high-spin d⁵ ions in our tests, it missed the measured anisotropy by up to 0.35 meV per magnetic atom. On eight of those in the DFT code, second variation missed by up to 0.13 meV, which was half of that crystal's measured value, and gave the wrong sign for one with a tiny anisotropy. r²SCAN has no unique form for spins that can tilt. On 60 random magnets with small cells, in the DFT code but with older PAW data and coarser k-meshes, the spin–orbit part in its multicollinear form, which we trust less, differed from the projected form's by a median of 21%, and had the other sign for 6. In the projected form, second variation came within 10% of self-consistent runs for 56 of the 58 of those that had both."}, "notes": ["In the calculated order, spins are opposed in all of the Mn–Mn pairs at 3.10 Å and in none at 4.39 Å. The real crystal's pattern can be another.", "The anisotropy is for 0 K, and includes the dipolar energy. We haven't tested the orbital moments against measurements.", "The remaining notes are on the crystal's structure and ground state.", "Without a U, the gap in r²SCAN+rVV10 of a compound with moments on an open d shell can be several times too narrow.", "r²SCAN+rVV10 can choose the wrong magnetic order, or give one to a crystal that really has none."], "caution": "Some of these results are doubtful; see the notes after them.", "values": {"anisotropy_constant_MJ_per_m3": 0.45, "anisotropy_energy_meV_per_magnetic_atom": 0.24, "easy_axis": "c", "direction_is_clear_of_the_known_error": false, "orbital_moments_μB": {"spins along c": {"Mn": 0.017}, "spins along a": {"Mn": 0.011}}}, "structure": {"origin_choice": 2, "cell": {"a": 4.388, "c": 8.78}, "sites": [["Cs", "2c", 0.25, 0.25, 0.3536], ["Mn", "2a", 0.75, 0.25, 0], ["As", "2c", 0.25, 0.25, 0.8412]], "relaxed_in": "r²SCAN+rVV10", "starting_structure": "a calculated one from the Materials Project"}, "ground_state": {"method": "r²SCAN+rVV10", "program": "dft", "energy_above_hull_meV_per_atom": 0, "magnetic_order": "antiferromagnetic"}, "notes_on_the_results": {"notes": ["Spin–orbit coupling is added to the collinear state by second variation. In r²SCAN the spin moments within atomic spheres are Mn ±4.09 μB. Without spin–orbit coupling, and on a rough k-mesh, the gap is about 1.1 eV.", "The easy axis comes out as c. Spins at right angles to it, along a, cost 0.236 meV per magnetic atom more, so K = 0.45 MJ/m³. In our tests on insulators semilocal functionals have missed by as much as this K, so which direction is easiest is in some doubt.", "In meV per magnetic atom, the energy along a less that along c is made of +0.171 from spin–orbit coupling in second variation and +0.065 from the dipolar fields between the atoms (without a sample's shape). Half the change in each element's spin–orbit energy is Cs +0.012, Mn +0.092, As +0.067. That splits what two elements cause together equally between them, and would add up to the first part if second order were exact.", "Orbital moments are means over a site's atoms, projected on orthogonalised (Löwdin) atomic orbitals, in second variation, and positive where parallel to the atom's spin.", "The dipolar part is summed over the spin density of the run without spin–orbit coupling. It leaves out each atom's field on itself, taking an atom to be all the points that lie nearest to it. With touching spheres as the atoms, it would be +0.068 meV per magnetic atom, in place of +0.065.", "In its projected form, r²SCAN sees the spin density only along the direction that is being tested, so a tilt of the spins away from that direction has no exchange field.", "The finest k-mesh has 288 points, with a smearing of 0.05 eV. The directions are compared by their free energies at that smearing. The PAW data and the cutoff, of 528 eV, are the defaults of the DFT code."]}, "run_times": {"this_property": ["r²SCAN single point (12 atoms, 36 k-points, spin-polarised): 18 s on 4 vCPUs (Intel Xeon).", "NumPy and SciPy, dipolar sum over the spin density: 8 s on 4 vCPUs (Intel Xeon).", "r²SCAN single point with force-theorem magnetic anisotropy, continued from the converged state, 2 runs (12 atoms, 36 k-points, spin-polarised): 64 s and 2.4 min (288-point k-mesh for the non-self-consistent bands) on 4 vCPUs (Intel Xeon).", "Together these used 16 vCPU-minutes."]}}